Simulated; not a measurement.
{"formula": "C14H24Si2", "space_group": "C2/m", "property": "relaxed structure and formation energy", "method": {"name": "r²SCAN+rVV10", "program": "dft", "known_error": "On molecular and organic crystals with hydrogen in our tests, none with a Hubbard U, it put 14 formation energies 0.1 eV per atom below their measured enthalpies, and made volumes 5% too small, on average. Its competing phases and elements may have used any of our builds. Put on one zero, their energies agreed within 0.13 meV per atom in nine of ten, but about one magnetic run in fifty ended in another state."}, "notes": ["The hull is built from a list of measured and predicted phases of these elements, in the same method. Most of those were relaxed by a learned potential and then loosely by DFT, which in a few left the potential's cell as it was.", "The formation energy leaves out zero-point energy, which matters with so much hydrogen.", "The cohesive energy is relative to free atoms, and not to free molecules.", "An organic compound can lie far above the hull and still keep, since its bonds change only over high barriers.", "The groups are judged by their atoms' distances, and leave out bonds to metals.", "A label such as C1 counts that element's sites, in the structure's order.", "The formation energy is relative to diamond Si, graphite and H₂ molecules.", "Our list of phases has no other structure of this formula, so none was compared.", "In a crystal of molecules, the gap in r²SCAN+rVV10 was typically 35 to 45% narrower than by G₀W₀ in our tests."], "structure": {"cell": {"a": 13.772, "b": 10.44, "c": 5.53, "beta": 107.4}, "sites": [["Si", "4i", 0.1559, 0, 0.8725], ["C", "4g", 0, 0.3665, 0], ["C", "4i", 0.0377, 0, 0.9635], ["C", "4i", 0.2624, 0, 0.1739], ["C", "8j", 0.0449, 0.4333, 0.2234], ["C", "8j", 0.1582, 0.1482, 0.6852], ["H", "4g", 0, 0.2625, 0], ["H", "4i", 0.3361, 0, 0.1375], ["H", "8j", 0.0792, 0.3817, 0.3982], ["H", "8j", 0.1027, 0.1429, 0.4969], ["H", "8j", 0.1415, 0.2325, 0.7829], ["H", "8j", 0.2338, 0.1609, 0.6622], ["H", "8j", 0.2419, 0.4155, 0.7135]], "relaxed_in": "r²SCAN+rVV10", "before_relaxation": {"source": "a measured one from the Crystallography Open Database", "space_group": "C2/m", "cell": {"a": 14.083, "b": 10.649, "c": 5.722, "beta": 106.74}, "sites": [["Si", "4i", 0.1525, 0, 0.8734], ["C", "4g", 0, 0.3721, 0], ["C", "4i", 0.0369, 0, 0.9661], ["C", "4i", 0.2573, 0, 0.1575], ["C", "8j", 0.0426, 0.4362, 0.2113], ["C", "8j", 0.1544, 0.1437, 0.69], ["H", "4g", 0, 0.2829, 0], ["H", "4i", 0.3201, 0, 0.116], ["H", "8j", 0.0721, 0.3916, 0.3579], ["H", "8j", 0.0967, 0.1436, 0.5451], ["H", "8j", 0.1523, 0.2183, 0.7888], ["H", "8j", 0.2153, 0.145, 0.6396], ["H", "8j", 0.2464, 0.4249, 0.7467]]}}, "values": {"formation_energy_eV_per_atom": -0.112, "energy_above_hull_meV_per_atom": 114, "cohesive_energy_eV_per_atom": 4.45, "band_gap_eV": 4.85, "gap_is_direct": false, "least_direct_gap_eV": 4.9, "density_g_per_cm3": 1.09, "volume_Å3_per_atom": 9.48, "magnetic_order": "none", "covalent_groups_of_non_metals_per_formula_unit": {"C8H18Si2": 1, "C6H6": 1}, "dimensions_of_bonding": 0, "is_polar": false, "nearest_neighbours_Å": {"C–H": 1.08, "C–C": 1.22, "Si–C": 1.84}, "neighbours": {"Si": "4 C (1 at 1.84, 1 at 1.86 and 2 at 1.87 Å) [SiC₄ tetrahedron]", "C1 and C4": "1 H at 1.08 to 1.09 Å and 2 C at 1.39 Å (C–C–C 120°)", "C2": "1 C at 1.22 Å and 1 Si at 1.84 Å (C–C–Si 177°)", "C3 and C5": "3 H at 1.09 Å and 1 Si at 1.86 to 1.87 Å", "H1, H2, H3, H4, H5, H6 and H7": "1 C at 1.08 to 1.09 Å"}, "lowest_mixture_of_other_formulas": [{"formula": "CH4", "space_group": "I-43m", "share_of_atoms": 0.75, "formation_energy_eV_per_atom": -0.258, "structure_is_from": "the Materials Project"}, {"formula": "C", "share_of_atoms": 0.15}, {"formula": "SiC", "space_group": "P6_3mc", "share_of_atoms": 0.1, "formation_energy_eV_per_atom": -0.324, "structure_is_from": "the Materials Project"}], "energy_above_that_mixture_meV_per_atom": 114}, "measured": ["Measured at 173 K: a = 14.083 Å, b = 10.649 Å, c = 5.722 Å and β = 106.74° (Meyer-Wegner et al., Acta Crystallographica C, 2010; COD 2017627). The relaxed volume is 7.7% smaller. In the measured cell, the relaxed fractional coordinates put every atom but H within 0.10 Å of its measured place, and every H within 0.32 Å. A measured place of H is often rough, above all where it was found with X-rays, which hardly see H and put it too near the atom that it is bonded to.", "Measured: volume 10.27 Å³/atom (173 K, diffraction)."], "notes_on_the_results": {"notes": ["DFT reaches this structure both by itself and after a learned potential has taken the relaxation's first steps. No distortion of lower symmetry was looked for, except any that an order of spins or orbitals brings, so the crystal may be unstable against one.", "Its volume ends 8% smaller than in the measured structure from which it began. The calculation leaves out thermal and zero-point expansion.", "The strongest bonds, judged by their lengths, form separate Si₂C₈H₁₈ and C₆H₆ groups, and the shortest contact between those is H–H at 2.34 Å. That joins two of one kind of part, and not parts of different kinds. Between atoms other than H it is C–C at 3.63 Å.", "No moments survive from a start with parallel spins.", "The band gap is indirect, from the zone-boundary point k = (0.5, 0.5, −0.5) to the zone-boundary point k = (0.5, 0.5, 0). The least direct gap lies at the zone-boundary point k = (0.5, 0.5, −0.5). Here k is in the reciprocal axes of the conventional cell."]}, "run_times": {"relaxation_and_ground_state": ["The learned potential PET-MAD, first guess at the structure, which DFT may not use (40 atoms): 21 s on 4 vCPUs (AMD EPYC).", "r²SCAN+rVV10 single point, 2 runs (40 atoms, 30 k-points, spin-polarised): 8 to 9 s each on 16 vCPUs (AMD EPYC).", "r²SCAN+rVV10 relaxation, 3 runs (40 atoms): from 9 s (96 k-points, 2 steps) to 14 s (30 k-points, 10 steps) on 16 vCPUs (AMD EPYC), summing to 35 s.", "r²SCAN+rVV10 single point with band energies, 2 runs (40 atoms, 30 k-points): 8 s (bands at 55 k-points) and 12 s (bands at 81 k-points) on 16 vCPUs (AMD EPYC).", "Together these used 21 vCPU-minutes."]}}